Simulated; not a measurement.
{"formula": "Rb2SnBr4", "space_group": "Cmmm", "property": "orbital make-up of the electronic states", "method": {"name": "r²SCAN+rVV10, with Löwdin's projections of the states", "program": "our DFT code", "known_error": "In our tests on 61 crystals, our DFT code and VASP agreed within 0.05 eV on a centre and 1 point on a share nine times in ten, but another choice of orbitals often changes a share by 10 to 60% of itself, and typically moves a centre by 0.1 eV, or by 0.3 for an early metal's d and 0.7 for a metal's p."}, "notes": ["Our DFT code projects the states on free atoms' orbitals, made orthogonal by Löwdin's method, and our own script averages over energy, so counts and shares are approximate.", "A shell's centre is the mean energy of the middle 80% of its filled states, over all its element's atoms, and its marks are the means around their 10% and 90% points. Its count includes its share of the bonds, so a formally empty shell has one too.", "Energies are from the valence-band top, and states are counted down to −17 eV. A shell may have gaps between its marks, so its centre is a mean and needn't be a level. Weight in a distant band can pull a mark far out, and the centre too.", "The shares of the highest filled and the lowest empty state are means over any states that are degenerate with them. Those within 0.3 eV can differ, since a flatter band nearby can outweigh that state.", "The rest of the states lies in shells that aren't named, such as most elements' outer s, or in no orbital, as between the atoms. Most metals' empty p shells aren't projected on, so their neighbours' counts and shares take in part of that weight.", "These states are calculated without spin–orbit coupling, which would split Br 4p, Rb 4p and Sn 5p.", "The remaining notes are on the crystal's structure and ground state.", "The gap of a halide in r²SCAN+rVV10 is typically 25 to 35% too narrow, by our tests."], "structure": {"cell": {"a": 10.026, "b": 13.468, "c": 4.494}, "sites": [["Rb", "4e", 0.25, 0.25, 0], ["Sn", "2c", 0.5, 0, 0.5], ["Br", "4g", 0.2979, 0, 0], ["Br", "4j", 0, 0.279, 0.5]], "relaxed_in": "r²SCAN+rVV10", "starting_structure": "a calculated one from the Alexandria database"}, "values": {"filled_shells": {"Rb 4p": {"electrons_per_atom": 6.0, "centre_eV": -9.97, "lower_mark_eV": -10.1, "upper_mark_eV": -9.9}, "Sn 5s": {"electrons_per_atom": 2.0, "centre_eV": -4.79, "lower_mark_eV": -6.5, "upper_mark_eV": -0.1}, "Sn 5p": {"electrons_per_atom": 1.4, "centre_eV": null, "lower_mark_eV": null, "upper_mark_eV": -2.4}, "Br 4p": {"electrons_per_atom": 5.6, "centre_eV": -1.9, "lower_mark_eV": -3.1, "upper_mark_eV": -1.1}}, "shares_within_0.3_eV_of_the_valence_band_top_percent": {"Br 4p": 71, "Sn 5s": 27, "the rest": 2}, "shares_within_0.3_eV_of_the_conduction_band_bottom_percent": {"Sn 5p": 76, "Br 4p": 11, "the rest": 12}, "shares_of_the_highest_filled_state_percent": {"Br 4p": 71, "Sn 5s": 28, "the rest": 1}, "shares_of_the_lowest_empty_state_percent": {"Sn 5p": 75, "Br 4p": 10, "the rest": 15}}, "ground_state": {"method": "r²SCAN+rVV10", "program": "our DFT code", "energy_above_hull_meV_per_atom": 63, "magnetic_order": "none"}, "notes_on_the_results": {"notes": ["Part of Sn 5p lies far down, among the s bands, which pull its lower mark down to −13.3 eV, and can pull its centre too, which comes out at −3.76 eV, so neither is given as a value.", "The highest energy at which Rb 4p holds most of the states is −9.79 eV, and the next band begins 3.50 eV above that."]}, "run_times": {"this_property": ["Our DFT code, r²SCAN+rVV10 single point with density of states (7 atoms, 54 k-points, 637-point k-mesh for the density of states): 20 s on 16 vCPUs (Intel Xeon)."]}}